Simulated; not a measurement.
{"formula": "Rb3K3HgBr8", "space_group": "R-3m", "property": "orbital make-up of the electronic states", "method": {"name": "r²SCAN+rVV10, with Löwdin's projections of the states", "program": "our DFT code", "known_error": "In our tests on 61 crystals, our DFT code and VASP agreed within 0.05 eV on a centre and 1 point on a share nine times in ten, but another choice of orbitals often changes a share by 10 to 60% of itself, and typically moves a centre by 0.1 eV, or by 0.3 for an early metal's d and 0.7 for a metal's p."}, "notes": ["Our DFT code projects the states on free atoms' orbitals, made orthogonal by Löwdin's method, and our own script averages over energy, so counts and shares are approximate.", "A shell's centre is the mean energy of the middle 80% of its filled states, over all its element's atoms, and its marks are the means around their 10% and 90% points. Its count includes its share of the bonds, so a formally empty shell has one too.", "Energies are from the valence-band top, and states are counted down to −17 eV. A shell may have gaps between its marks, so its centre is a mean and needn't be a level. Weight in a distant band can pull a mark far out, and the centre too.", "The shares of the highest filled and the lowest empty state are means over any states that are degenerate with them. Those within 0.3 eV can differ, since a flatter band nearby can outweigh that state.", "These states are calculated without spin–orbit coupling, which would split Br 4p, Hg 5d and Rb 4p.", "The remaining notes are on the crystal's structure and ground state.", "The gap of a halide in r²SCAN+rVV10 is typically 25 to 35% too narrow, by our tests."], "caution": "Some of these results are doubtful; see the notes after them.", "values": {"filled_shells": {"Rb 4p": {"electrons_per_atom": 6.0, "centre_eV": -9.15, "lower_mark_eV": -9.2, "upper_mark_eV": -9.1}, "K 3p": {"electrons_per_atom": 6.0, "centre_eV": -11.81, "lower_mark_eV": -11.9, "upper_mark_eV": -11.7}, "Hg 5d": {"electrons_per_atom": 10.0, "centre_eV": -5.04, "lower_mark_eV": -5.2, "upper_mark_eV": -4.2}, "Br 4p": {"electrons_per_atom": 5.7, "centre_eV": -0.92, "lower_mark_eV": -1.9, "upper_mark_eV": -0.4}}, "shares_within_0.3_eV_of_the_valence_band_top_percent": {"Br 4p": 90, "Hg 5d": 9, "the rest": 1}, "shares_within_0.3_eV_of_the_conduction_band_bottom_percent": {"Br 4p": 35, "the rest": 65}, "shares_of_the_highest_filled_state_percent": {"Br 4p": 91, "Hg 5d": 9, "the rest": 1}, "shares_of_the_lowest_empty_state_percent": {"Br 4p": 31, "the rest": 69}}, "structure": {"cell": {"a": 9.265, "c": 23.424}, "sites": [["Rb", "9d", 0.5, 0, 0.5], ["K", "9e", 0.5, 0, 0], ["Hg", "3a", 0, 0, 0], ["Br", "6c", 0, 0, 0.2545], ["Br", "18h", 0.1468, 0.8532, 0.0695]], "relaxed_in": "r²SCAN+rVV10", "starting_structure": "a calculated one from the Alexandria database"}, "ground_state": {"method": "r²SCAN+rVV10", "program": "our DFT code", "energy_above_hull_meV_per_atom": 35, "magnetic_order": "none"}, "notes_on_the_results": {"notes": ["The highest energy at which Rb 4p holds most of the states is −9.03 eV, and the next band begins 3.80 eV above that. The highest energy at which K 3p holds most of the states is −11.68 eV, and the next band begins 2.45 eV above that.", "The rest of the states lies in shells that aren't named, such as most elements' outer s, or in no orbital, as between the atoms. At the conduction-band bottom it is so large that the named shells are a poor description. Most metals' empty p shells aren't projected on, so their neighbours' counts and shares take in part of that weight."]}, "run_times": {"this_property": ["Our DFT code, r²SCAN+rVV10 single point with density of states (15 atoms, 4×4×4 k-mesh, 8×8×8 k-mesh for the density of states): 40 s on 16 vCPUs (Intel Xeon)."]}}